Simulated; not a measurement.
{"reaction": "Bi(NiPr2)3 → Bi(NHiPr)(NiPr2)2 + propene", "what": "Loss of an alkene from NiPr2 in tris(diisopropylamido)bismuth, in the gas", "ligands": {"NiPr2": "diisopropylamido", "NHiPr": "isopropylamido"}, "about": "Each species is calculated as one uncharged molecule in vacuum, in its lowest form found, whatever its form in a real solid, liquid or vapour. Molecules are chosen to fill series, and some have never been made.", "series": ["Loss of an alkene from NiPr2 in M(NiPr2)3, in the gas", "Loss of an alkene from X in BiX3, in the gas"], "method": {"program": "The DFT code, in Gaussian basis sets, with all electrons and scalar relativity (X2C).", "structures": "Shapes, conformers and spins were searched with the learned potential OrbMol-v2. The lowest few of each spin were then relaxed in PBE0-D3(BJ), which also gave the harmonic vibrations. That used x2c-TZVPPall on C and H, and the energies' basis on other atoms.", "energies": "Single points on those structures, each with a search for lower electronic states, in x2c-TZVPPall (quadruple zeta from K on) with added diffuse functions, and with no counterpoise correction. Open shells are unrestricted, and so is a singlet where that lowers it. Each species has the spin that is lowest in ωB97M-V, which is the main method. ωB97M(2) is a double hybrid.", "thermal_terms": "An ideal gas at 1 bar, of rigid rotors with PBE0-D3(BJ)'s unscaled harmonic vibrations. The entropy of modes under about 100 cm⁻¹ is damped by Grimme's formula. Only one conformer counts, so entropies and free energies of floppy molecules are rough. All the methods share these terms, and the spin–orbit shift.", "charges_and_bond_orders": "Intrinsic charges and spin populations come from the DFT code's own form of intrinsic atomic orbitals, and bond orders are Wiberg–Mayer indices in similar orbitals.", "spin_orbit_coupling": "Its shift is that of self-consistent two-component PBE0, in a triple-zeta basis with spin–orbit core potentials on heavy atoms. A light degenerate radical has its first-order lowering instead, and a free F, Cl or Br atom has its hydride's shift plus that lowering (an atom's from the DFT code's built-in PBE atom)."}, "check_against_measurements": "This kind of step is unchecked, as the check had no such case. On 16 measured enthalpies of reductive elimination (of H2, CH4, SiH4 or a halogen, mostly from groups 13 and 14), ωB97M-V is off by a mean of 11 kJ/mol (3.7%), and passes the marks that were set beforehand.", "check_of_the_search": "Of 139 random reactions that were searched again, with 2.5 times the effort and other random starts, 0 of 263 species and 2 of 32 saddles came out over 4 kJ/mol lower. The largest fall in a barrier was 41 kJ/mol (13%). The reaction enthalpies moved by a mean of 0.1 kJ/mol (0.04%). That leaves out 1 whose repeat hadn't ended.", "products_less_reactants": {"enthalpy_at_298_K_kJ_per_mol": {"ωB97M-V": 42.9, "PBE0-D3(BJ)": 52.0, "r²SCAN-D4": 38.8, "ωB97M(2)": 42.5}, "agreement": "The 4 values agree on its sign. They span 13 kJ/mol, or 31% of ωB97M-V's.", "its_parts_kJ_per_mol": {"ωB97M-V electronic energy": 54.4, "spin–orbit shift": -0.9, "PBE0-D3(BJ) zero-point energy": -13.9, "heating to 298 K": 3.3}, "PBE0-D3(BJ)_entropy_at_298_K_J_per_mol_K": 205, "ωB97M-V_Gibbs_energy_at_1_bar_kJ_per_mol": {"298 K": -18, "500 K": -60, "700 K": -100}, "D3(BJ)_dispersion's_part_of_PBE0's_value_kJ_per_mol": 33.5}, "barrier": {"path": "One step, in the reactant's spin, in which a hydrogen moves from the alkyl group's second carbon to the ligand's donor atom, whose bond to that group breaks. No other mechanism was searched, and one may be faster.", "search": "It's the lowest found in 48 tries with the learned potential OrbMol-v2, refined in PBE0-D3(BJ). Only the potential's own saddle, which lies close by, was followed downhill to both sides.", "check_against_measurements": "This kind of step is unchecked, as the check had no such case. A check on 9 measured activation energies (of β-hydride elimination from alkyls of B, Al and Ga, and of the decay of SiH4, Si2H6 and GeH4) missed its marks, as only 5 gave a saddle in PBE0. With ωB97M-V added for such saddles, 9 of the same cases give one, and ωB97M-V is off by a mean of 10 kJ/mol (6.3%), and most on Si2H6, whose saddle lies under its products. Its changes between like molecules are 83% off, and too few are clear for a verdict.", "from_the_separate_reactants_to_the_saddle_without_tunnelling": {"enthalpy_at_298_K_kJ_per_mol": {"ωB97M-V": 237.0, "PBE0-D3(BJ)": 229.0, "r²SCAN-D4": 221.3, "ωB97M(2)": 238.4}, "agreement": "The 4 values agree on its sign. They span 17 kJ/mol, or 7% of ωB97M-V's.", "its_parts_kJ_per_mol": {"ωB97M-V electronic energy": 255.6, "spin–orbit shift": -1.9, "PBE0-D3(BJ) zero-point energy": -16.8, "heating to 298 K": 0.2}, "PBE0-D3(BJ)_entropy_at_298_K_J_per_mol_K": 2, "ωB97M-V_Gibbs_energy_at_1_bar_kJ_per_mol": {"298 K": 237, "500 K": 236, "700 K": 236}, "D3(BJ)_dispersion's_part_of_PBE0's_value_kJ_per_mol": -2.7}, "saddle_in_PBE0-D3(BJ)": {"imaginary_wavenumber_cm⁻¹": 1202, "breaking": [{"bond": "C–H", "length_Å": 1.648, "order": 0.3}, {"bond": "N–C", "length_Å": 1.554, "order": 0.87}], "forming": [{"bond": "N–H", "length_Å": 1.163, "order": 0.56}], "moving_hydrogen's_intrinsic_charge_e": 0.27, "centre's_intrinsic_charge_e": 1.05, "atoms_Å": "Bi 0.000 0.000 0.000; C 3.015 3.042 0.005; C 1.582 2.686 -0.388; C 0.786 3.951 -0.693; N 0.946 1.815 0.588; C 0.617 2.387 1.887; C 1.067 1.485 3.029; C -0.860 2.743 2.047; H 3.044 3.605 0.941; H 3.481 3.661 -0.764; H 3.620 2.144 0.129; H 1.644 2.111 -1.317; H 0.713 4.596 0.186; H 1.269 4.530 -1.483; H -0.224 3.702 -1.020; H 1.186 3.319 1.976; H 2.136 1.280 2.967; H 0.538 0.527 3.004; H 0.855 1.942 3.998; H -1.201 3.384 1.235; H -1.476 1.837 2.042; H -1.044 3.254 2.995; C 4.400 -0.877 0.159; C 2.947 -0.743 0.592; C 2.616 -1.690 1.733; N 2.019 -0.886 -0.556; C 2.080 -2.269 -1.261; C 2.736 -1.851 -2.546; C 0.721 -2.933 -1.332; H 5.049 -0.667 1.012; H 4.636 -0.180 -0.644; H 4.630 -1.881 -0.200; H 2.796 0.279 0.948; H 3.270 -1.490 2.584; H 1.585 -1.572 2.077; H 2.753 -2.734 1.446; H 2.734 -2.888 -0.644; H 2.139 -2.034 -3.440; H 3.745 -2.244 -2.673; H 2.500 -0.551 -1.560; H 0.284 -3.119 -0.345; H 0.018 -2.332 -1.912; H 0.817 -3.895 -1.836; C 0.184 1.989 -3.783; C 0.214 0.591 -3.171; C -0.150 -0.440 -4.236; N -0.609 0.495 -1.967; C -2.054 0.575 -2.158; C -2.760 -0.770 -2.008; C -2.703 1.624 -1.264; H 0.853 2.039 -4.645; H 0.493 2.745 -3.064; H -0.818 2.249 -4.133; H 1.244 0.370 -2.877; H 0.561 -0.384 -5.062; H -0.113 -1.454 -3.839; H -1.147 -0.265 -4.647; H -2.211 0.907 -3.189; H -3.826 -0.686 -2.235; H -2.675 -1.146 -0.983; H -2.323 -1.514 -2.674; H -3.768 1.723 -1.485; H -2.226 2.595 -1.400; H -2.621 1.356 -0.205"}}, "rates": {"method": "Transition-state theory for this one path, with no tunnelling or recrossing. It's capped where the step or its reverse would outrun the collisions of hard spheres 5 Å across. It's the forward rate alone, in the high-pressure limit, so a small molecule at a reactor's pressure can be far slower, and a surface far faster. The rates aren't checked against measurements, and an error of 10 kJ/mol changes one 8-fold at 300 °C. The methods share their entropies, whose error can be tenfold too, and isn't in the spread.", "200 °C": {"log10_of_the_rate_per_s": {"ωB97M-V": -13.1, "PBE0-D3(BJ)": -12.2, "r²SCAN-D4": -11.3, "ωB97M(2)": -13.2}, "spread_across_methods_in_powers_of_ten": 1.9, "in_ωB97M-V": {"set_by": "the saddle", "ΔH_kJ_per_mol": 237, "log10_of_the_prefactor_of_exp(−ΔH/RT)_per_s": 13.1}}, "300 °C": {"log10_of_the_rate_per_s": {"ωB97M-V": -8.4, "PBE0-D3(BJ)": -7.7, "r²SCAN-D4": -7.0, "ωB97M(2)": -8.5}, "spread_across_methods_in_powers_of_ten": 1.6, "in_ωB97M-V": {"set_by": "the saddle", "ΔH_kJ_per_mol": 237, "log10_of_the_prefactor_of_exp(−ΔH/RT)_per_s": 13.2}}, "400 °C": {"log10_of_the_rate_per_s": {"ωB97M-V": -5.1, "PBE0-D3(BJ)": -4.5, "r²SCAN-D4": -3.9, "ωB97M(2)": -5.2}, "spread_across_methods_in_powers_of_ten": 1.3, "in_ωB97M-V": {"set_by": "the saddle", "ΔH_kJ_per_mol": 237, "log10_of_the_prefactor_of_exp(−ΔH/RT)_per_s": 13.3}}}, "species": [{"species": "Bi(NiPr2)3", "name": "tris(diisopropylamido)bismuth", "formula": "C18H42BiN3", "spin": "singlet", "starts_relaxed": {"by the learned potential": 52, "by DFT, until clearly higher": 2}, "in_PBE0-D3(BJ)": {"bonds_to_the_centre": [{"ligand": "NiPr2", "count": 2, "distances_Å": {"Bi–N": 2.143}, "bond_order": 0.82, "relaxed_force_constant_N_per_m": 214, "ligand's_intrinsic_charge_e": -0.35}, {"ligand": "NiPr2", "count": 1, "distances_Å": {"Bi–N": 2.154}, "bond_order": 0.81, "relaxed_force_constant_N_per_m": 205, "ligand's_intrinsic_charge_e": -0.36}], "angles_degrees": {"N–Bi–N": [95, 97, 98]}, "centre's_charge_e": {"intrinsic": 1.07, "Bader": 1.5}, "dipole_moment_D": 1.29, "highest_filled_level_eV": -5.31, "orbital_gap_eV": 4.97, "zero_point_energy_kJ_per_mol": 1532.3, "entropy_at_298_K_J_per_mol_K": 790, "strongest_harmonic_infrared_bands_[cm⁻¹,km/mol]": [[1226, 164], [3043, 219], [3105, 209], [3116, 170], [3125, 150]], "atoms_Å": "Bi 0.000 0.000 0.000; C 2.698 3.310 0.142; C 1.226 2.934 -0.015; C 0.354 4.168 0.211; N 0.861 1.790 0.805; C 0.725 2.005 2.238; C 1.415 0.913 3.048; C -0.725 2.161 2.699; H 2.921 3.600 1.172; H 2.953 4.158 -0.499; H 3.346 2.476 -0.122; H 1.066 2.616 -1.049; H 0.495 4.583 1.213; H 0.619 4.951 -0.503; H -0.703 3.936 0.085; H 1.242 2.942 2.473; H 2.479 0.868 2.819; H 0.987 -0.071 2.832; H 1.296 1.088 4.119; H -1.233 2.944 2.137; H -1.279 1.228 2.553; H -0.779 2.409 3.763; C 4.022 -0.037 -0.967; C 3.097 -0.458 0.177; C 3.865 -1.272 1.212; N 1.849 -1.077 -0.250; C 1.815 -2.521 -0.426; C 2.627 -3.000 -1.630; C 0.395 -3.051 -0.548; H 4.874 0.523 -0.571; H 3.498 0.611 -1.670; H 4.417 -0.886 -1.525; H 2.801 0.473 0.668; H 4.691 -0.677 1.607; H 3.222 -1.554 2.048; H 4.296 -2.183 0.791; H 2.245 -3.008 0.461; H 2.532 -4.083 -1.744; H 3.685 -2.774 -1.518; H 2.272 -2.524 -2.547; H -0.190 -2.880 0.359; H -0.132 -2.598 -1.394; H 0.415 -4.128 -0.721; C 1.403 1.514 -3.762; C 0.866 0.288 -3.027; C 0.423 -0.776 -4.029; N -0.139 0.647 -2.043; C -1.458 1.011 -2.538; C -2.485 -0.121 -2.466; C -1.994 2.250 -1.837; H 2.184 1.233 -4.473; H 1.824 2.233 -3.058; H 0.612 2.018 -4.324; H 1.691 -0.147 -2.458; H 1.254 -1.043 -4.687; H 0.092 -1.683 -3.521; H -0.394 -0.425 -4.664; H -1.341 1.273 -3.596; H -3.430 0.172 -2.930; H -2.702 -0.381 -1.425; H -2.120 -1.017 -2.966; H -2.978 2.527 -2.221; H -1.315 3.091 -1.972; H -2.101 2.078 -0.761"}}, {"species": "Bi(NHiPr)(NiPr2)2", "name": "bis(diisopropylamido)(isopropylamido)bismuth", "formula": "C15H36BiN3", "spin": "singlet", "starts_relaxed": {"by the learned potential": 60, "by DFT, until clearly higher": 1}, "in_PBE0-D3(BJ)": {"bonds_to_the_centre": [{"ligand": "NHiPr", "count": 1, "distances_Å": {"Bi–N": 2.147}, "bond_order": 0.82, "relaxed_force_constant_N_per_m": 198, "ligand's_intrinsic_charge_e": -0.36}, {"ligand": "NiPr2", "count": 2, "distances_Å": {"Bi–N": 2.143}, "bond_order": 0.82, "relaxed_force_constant_N_per_m": 208, "ligand's_intrinsic_charge_e": -0.35}], "angles_degrees": {"N–Bi–N": [90, 91, 100]}, "centre's_charge_e": {"intrinsic": 1.07, "Bader": 1.47}, "dipole_moment_D": 1.1, "highest_filled_level_eV": -5.53, "orbital_gap_eV": 5.23, "zero_point_energy_kJ_per_mol": 1309.1, "entropy_at_298_K_J_per_mol_K": 731, "strongest_harmonic_infrared_bands_[cm⁻¹,km/mol]": [[1229, 90], [3038, 174], [3105, 166], [3116, 231], [3130, 115]], "atoms_Å": "Bi 0.000 0.000 0.000; C -3.378 2.303 1.757; C -2.610 1.074 1.300; C -2.596 0.011 2.385; N -1.245 1.457 0.968; H -3.408 3.059 0.968; H -4.408 2.049 2.018; H -2.894 2.744 2.631; H -3.150 0.655 0.433; H -2.069 -0.890 2.059; H -2.090 0.392 3.275; H -3.611 -0.285 2.655; H -1.243 2.286 0.384; C 1.450 3.569 1.001; C 2.096 2.209 0.762; C 2.124 1.402 2.055; N 1.473 1.513 -0.364; C 2.361 1.196 -1.479; C 2.846 2.462 -2.176; C 3.535 0.286 -1.117; H 2.003 4.139 1.752; H 1.425 4.146 0.076; H 0.427 3.441 1.359; H 3.140 2.393 0.486; H 1.108 1.233 2.424; H 2.663 1.941 2.838; H 2.617 0.438 1.909; H 1.742 0.655 -2.201; H 1.998 3.079 -2.476; H 3.488 3.061 -1.526; H 3.425 2.212 -3.068; H 3.180 -0.654 -0.686; H 4.128 0.046 -2.003; H 4.203 0.755 -0.391; C -2.533 -1.533 -1.859; C -1.327 -0.991 -2.626; C -0.302 -2.096 -2.852; N -0.706 0.169 -2.010; C -1.019 1.481 -2.551; C -2.501 1.844 -2.510; C -0.472 1.659 -3.966; H -3.274 -0.752 -1.689; H -2.226 -1.922 -0.882; H -3.013 -2.355 -2.397; H -1.688 -0.681 -3.613; H -0.746 -2.957 -3.356; H 0.531 -1.727 -3.452; H 0.102 -2.451 -1.898; H -0.481 2.195 -1.917; H -2.657 2.868 -2.860; H -3.089 1.186 -3.156; H -2.897 1.764 -1.497; H -0.626 2.684 -4.311; H 0.595 1.442 -3.999; H -0.975 0.999 -4.678"}}, {"species": "propene", "name": "propene", "formula": "C3H6", "smiles": "C=CC", "spin": "singlet"}], "run_times": ["search over shapes, conformers and spins, with the learned potential OrbMol-v2, 3 runs (9 to 64 atoms): 18 to 1,474 s each on 4 vCPUs (AMD EPYC).", "PBE0-D3(BJ) relaxations and vibrations, in the DFT code, 2 runs (55 to 64 atoms): 821 to 1,120 s each on 32 vCPUs (AMD EPYC).", "single points in four functionals, with PBE0's charges and bond orders, in the DFT code, 3 runs (55 to 64 atoms): 499 to 568 s each on 32 vCPUs (AMD EPYC).", "PBE0-D3(BJ) relaxations and vibrations, in the DFT code (9 atoms): 12 s on 4 vCPUs (AMD EPYC).", "single points in four functionals, with PBE0's charges and bond orders, in the DFT code (9 atoms): 27 s on 4 vCPUs (AMD EPYC).", "PBE0 single points without and with spin–orbit coupling, in the DFT code, 2 runs (64 atoms): 47 to 59 s each on 32 vCPUs (AMD EPYC).", "PBE0 single points without and with spin–orbit coupling, in the DFT code (55 atoms): 57 s on 16 vCPUs (AMD EPYC).", "PBE0 single points without and with spin–orbit coupling, in the DFT code (9 atoms): 4 s on 4 vCPUs (AMD EPYC).", "search for the saddle point, with the learned potential OrbMol-v2 (64 atoms): 3,731 s on 4 vCPUs (AMD EPYC).", "PBE0-D3(BJ) saddle search and vibrations, in the DFT code (64 atoms): 513 s on 32 vCPUs (AMD EPYC)."]}